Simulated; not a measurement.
{"formula": "Am3SbO3", "space_group": "C2/m", "property": "relaxed structure and formation energy", "method": {"name": "r²SCAN", "program": "dft", "known_error": "On compounds of Pa to Cm in our tests, with or without rVV10, it missed over 50 measured formation enthalpies by 0.07 to 0.08 eV per atom and 147 volumes by 2.2% on average."}, "notes": ["DFT took every step of the relaxation. No distortion of lower symmetry was looked for, except any that an order of spins or orbitals brings, so the crystal may be unstable against one.", "The values with spin–orbit coupling rest on a further run, with no atom moved and the spins started along c. All the others leave it out. With Pa to Cm we haven't tested the coupling's effect on the formation energy against measurement, and it can differ much between functionals and between programs.", "The hull is built from a list of measured and predicted phases of these elements, in the same method. Most of those were relaxed by a learned potential and then loosely by DFT, which in a few left the potential's cell as it was.", "In our tests the cohesive energies of Th to Cm missed by up to 1 eV per atom.", "The density takes Am's mass number as 243.", "The states at the Fermi level are averaged over about 0.1 eV.", "A label such as Am1 counts that element's sites, in the structure's order.", "Our list of phases has no other structure of this formula, so none was compared.", "Nearly all the compounds of Am from which the hull is built are copies of like elements' compounds, so a missing competing phase is likelier than usual.", "A partly filled 5f shell has several states in r²SCAN, and a calculation can end in one that is up to 0.1 eV per atom above the lowest, with another gap and another ranking of the magnetic orders. In our tests, r²SCAN's volumes for metals with moments on americium ran from 4 to 15% too large. In our tests against measurement, r²SCAN bound trivalent americium too weakly, by about 0.8 eV for each Am atom, and tetravalent by 0.4. So it can make americium divalent where it really isn't.", "The moments on americium are the spins alone, without the orbital moment. In trivalent americium, the usual kind, the orbital moment cancels the spin, so americium may really have no moment.", "Americium has no stable isotope, so this crystal is radioactive.", "DFT can miss strong correlation in the 5f bands of americium, so the real states at the Fermi level may be quite different.", "Without a U, r²SCAN can turn an insulating oxide or halide with moments into a metal.", "r²SCAN can give a metal moments that are too large, or that the real one lacks, and can choose the wrong order."], "structure": {"cell": {"a": 13.753, "b": 3.867, "c": 12.179, "beta": 119.07}, "sites": [["Am", "4i", 0.1196, 0, 0.4396], ["Am", "4i", 0.1277, 0, 0.8999], ["Am", "4i", 0.343, 0, 0.7946], ["Sb", "4i", 0.383, 0, 0.3246], ["O", "4i", 0.0622, 0, 0.1987], ["O", "4i", 0.3076, 0, 0.5944], ["O", "4i", 0.3293, 0, 0.9794]], "relaxed_in": "r²SCAN", "before_relaxation": {"source": "a guess, made by putting other elements into another crystal's structure, with its cell estimated from like compounds, by learned potentials and a fit to DFT's volumes", "space_group": "C2/m", "cell": {"a": 13.701, "b": 3.9, "c": 12.185, "beta": 119.18}, "sites": [["Am", "4i", 0.1198, 0, 0.4424], ["Am", "4i", 0.128, 0, 0.8989], ["Am", "4i", 0.3434, 0, 0.7925], ["Sb", "4i", 0.3808, 0, 0.3205], ["O", "4i", 0.0643, 0, 0.1972], ["O", "4i", 0.3106, 0, 0.59], ["O", "4i", 0.3379, 0, 0.9877]]}}, "values": {"formation_energy_eV_per_atom": -2.633, "energy_above_hull_meV_per_atom": 0, "cohesive_energy_eV_per_atom": 5.19, "band_gap_eV": 0.0, "states_at_fermi_level_per_eV_per_atom": 0.65, "unenhanced_sommerfeld_coefficient_mJ_per_K2_per_mol_of_atoms": 1.53, "density_g_per_cm3": 10.55, "volume_Å3_per_atom": 20.22, "magnetic_order": "ferromagnetic", "kind_of_order_is_decided_in_this_method": true, "net_moment_μB_per_formula_unit": 18.39, "formation_energy_with_spin_orbit_eV_per_atom": -2.694, "band_gap_with_spin_orbit_eV": 0.0, "states_at_fermi_level_with_spin_orbit_per_eV_per_atom": 0.76, "dimensions_of_bonding": 3, "is_polar": false, "nearest_neighbours_Å": {"Am–O": 2.24, "Am–Sb": 3.29}, "neighbours": {"Am1": "4 O (2 at 2.31, 1 at 2.35 and 1 at 2.64 Å) and 4 Sb (2 at 3.44 and 2 at 3.48 Å)", "Am2": "4 O (1 at 2.28, 2 at 2.32 and 1 at 2.45 Å) and 2 Sb at 3.29 Å [AmO₄, with angles of 82, 102, 113 and 173°]", "Am3": "4 O (1 at 2.24, 2 at 2.31 and 1 at 2.35 Å) and 2 Sb at 3.33 Å [AmO₄, with angles of 82, 106, 114 and 165°]", "Sb": "8 Am at 3.29 to 3.48 Å", "O1": "4 Am (1 at 2.28, 2 at 2.31 and 1 at 2.64 Å)", "O2": "4 Am (1 at 2.24, 2 at 2.31 and 1 at 2.35 Å)", "O3": "4 Am (2 at 2.32, 1 at 2.35 and 1 at 2.45 Å)"}, "shortest_distances_of_other_pairs_Å": {"Am–Am": 3.61, "Sb–Sb": 3.87}, "lowest_mixture_of_other_formulas": [{"formula": "Am8Sb3O8", "space_group": "C2/m", "share_of_atoms": 0.679, "formation_energy_eV_per_atom": -2.58, "structure_is_by_analogy": true}, {"formula": "Am2O3", "space_group": "Ia-3", "share_of_atoms": 0.179, "formation_energy_eV_per_atom": -3.215}, {"formula": "Am2SbO", "space_group": "P4/nmm", "share_of_atoms": 0.143, "formation_energy_eV_per_atom": -2.042, "structure_is_by_analogy": true}], "energy_above_that_mixture_meV_per_atom": -16}, "notes_on_the_results": {"notes": ["Through its 4 O, Am1 shares edges with 4 Am, and corners with 4 Am (Am–O–Am 103 to 116°). Through their 4 O, Am2 and Am3 each share edges with 2 Am, and corners with 8 Am (Am–O–Am 103 to 120°). That count leaves out Sb.", "The formation energy is relative to distorted double hcp Am (antiferromagnetic in r²SCAN, unlike the real metal), rhombohedral Sb and O₂ molecules.", "The relaxed crystal is itself among the listed phases, one built by analogy with a form of Sm₃SbO₃."]}, "run_times": {"relaxation_and_ground_state": ["r²SCAN single point (14 atoms, 36 k-points, spin-polarised): 79 s on 4 vCPUs (Intel Xeon).", "r²SCAN single point, 41 runs (spin-polarised): from 21 s (14 atoms, 135 k-points, light settings) to 2.5 min (28 atoms, 192 k-points) on 16 vCPUs, summing to 42 min.", "r²SCAN relaxation, 6 runs (spin-polarised): from 3.2 min (14 atoms, 144 k-points, 7 steps) to 6.9 min (28 atoms, 192 k-points, 5 steps) on 16 vCPUs (AMD EPYC), summing to 32 min.", "r²SCAN single point with band energies (14 atoms, 384 k-points, bands at 236 k-points, spin-polarised): 2.2 min on 16 vCPUs (AMD EPYC).", "r²SCAN single point with density of states (14 atoms, 100 k-points, 800-point k-mesh for the density of states, spin-polarised): 53 s on 16 vCPUs (AMD EPYC).", "r²SCAN+SOC single point with density of states (14 atoms, 100 k-points, 800-point k-mesh for the density of states): 8.8 min on 16 vCPUs (AMD EPYC).", "Together these used 23 vCPU-hours."]}}